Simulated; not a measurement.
{"formula": "Ba2SrSeO6", "space_group": "Fm-3m", "property": "infrared spectrum", "method": {"name": "r²SCAN, from the harmonic vibrations at Γ and the Born charges", "program": "dft", "known_error": "In our tests of r²SCAN on 200 measured infrared and Raman lines of 41 crystals, half of the frequencies were within 1.6% and nine in ten within 7%, soft ones worst, but no intensity was compared with a measurement."}, "notes": ["By symmetry, the optical modes are A1g + Eg + 2T2g, seen in Raman spectra alone; 4T1u, seen in infrared spectra alone; and T1g + T2u, seen in neither.", "Only a few kinds of bond are examined in naming a mode's motion, so it may also stretch others.", "The lines are at their harmonic, transverse frequencies. Stability away from Γ wasn't calculated. Intensities are areas, averaged over directions and for a mole of the formula as it's written. A relative one has the largest as 100, and is null where symmetry forbids the line. Only the main shares of the kinetic energy are given.", "The remaining notes are on the crystal's structure and ground state.", "The gap in r²SCAN is typically 20 to 30% too narrow, by our tests."], "values": {"infrared_active_lines": 4, "strongest_line_cm-1": 446, "its_intensity_km_per_mol": 3323, "total_intensity_km_per_mol": 7155, "highest_polar_longitudinal_frequency_cm-1": 689, "lines": [{"frequency_cm-1": 65, "symmetry": "T1g", "relative_intensity": null, "raman_active": false, "kinetic_energy": "O 100%", "motion": "turns SeO₆ groups"}, {"frequency_cm-1": 103, "symmetry": "T2g", "relative_intensity": null, "raman_active": true, "kinetic_energy": "Ba 100%"}, {"frequency_cm-1": 114, "symmetry": "T1u", "relative_intensity": 25, "raman_active": false, "kinetic_energy": "Ba 49%, O 23%, Se 16%"}, {"frequency_cm-1": 203, "symmetry": "T1u", "relative_intensity": 35, "raman_active": false, "kinetic_energy": "Sr 69%, O 22%"}, {"frequency_cm-1": 303, "symmetry": "T2u", "relative_intensity": null, "raman_active": false, "kinetic_energy": "O 100%", "motion": "bends SeO₆ groups"}, {"frequency_cm-1": 446, "symmetry": "T1u", "relative_intensity": 100, "raman_active": false, "kinetic_energy": "Se 57%, O 42%", "motion": "bends SeO₆ groups"}, {"frequency_cm-1": 452, "symmetry": "T2g", "relative_intensity": null, "raman_active": true, "kinetic_energy": "O 100%", "motion": "bends SeO₆ groups"}, {"frequency_cm-1": 551, "symmetry": "Eg", "relative_intensity": null, "raman_active": true, "kinetic_energy": "O 100%", "motion": "stretches Se–O antisymmetrically"}, {"frequency_cm-1": 606, "symmetry": "T1u", "relative_intensity": 55, "raman_active": false, "kinetic_energy": "O 96%", "motion": "stretches Se–O antisymmetrically"}, {"frequency_cm-1": 725, "symmetry": "A1g", "relative_intensity": null, "raman_active": true, "kinetic_energy": "O 100%", "motion": "stretches Se–O symmetrically"}]}, "structure": {"cell": {"a": 8.379}, "sites": [["Ba", "8c", 0.25, 0.25, 0.25], ["Sr", "4a", 0, 0, 0], ["Se", "4b", 0.5, 0.5, 0.5], ["O", "24e", 0.2838, 0, 0]], "relaxed_in": "r²SCAN", "starting_structure": "a calculated one from the Materials Project"}, "ground_state": {"method": "r²SCAN", "program": "dft", "energy_above_hull_meV_per_atom": 0, "magnetic_order": "none"}, "notes_on_the_results": {"notes": ["The Born charges, as means over directions and each element's atoms, are 2.73 for Ba, 2.87 for Sr, 4.94 for Se and −2.21 for O. A line's dipole needn't follow from the mean Born charges, since their principal values run from −2.95 to −1.84 for O. A flat surface's strongest phonon polariton, at which the permittivity is −1, lies at 666 cm⁻¹, and most of its motion is that of lines of higher frequency than the one at 446 cm⁻¹."]}, "run_times": {"this_property": ["r²SCAN DFPT Γ-point phonons, permittivity and Born charges with their ground state (10 atoms, 4×4×4 k-mesh, further k-points of its own for the field's response): 54 s on 4 vCPUs (Intel Xeon Platinum 8488C)."]}}